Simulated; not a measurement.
{"title": "A matched pair for the selective deposition of Ru: Ru(EtCp)₂, with PhSH as the inhibitor, on Cu(111) and on SiOCH", "precursor": "Ru(EtCp)₂ [bis(ethylcyclopentadienyl)ruthenium]", "inhibitor": "PhSH [benzenethiol]", "co-reactant": "H₂ [hydrogen]", "series": ["Selective deposition: Ru(EtCp)₂ [bis(ethylcyclopentadienyl)ruthenium], after each inhibitor, on two surfaces. The first is bare Cu(111), and the second is methylated amorphous SiO₂ (a model of SiOCH), with 2.8 Si–CH₃ and 1.4 OH per nm²"], "method": "Plane-wave PAW DFT, on periodic slabs. Learned potentials quenched any glass and proposed the poses and paths, and r²SCAN+rVV10 refined the lowest, so it gives the structures, bond lengths and charges. The other functionals' energies are single points on those structures, with hybrids only where the slab has a gap. A lower pose or path may exist, and only a few sorts of first reaction were searched. On a layer those were up to three sorts at what is left of the surface, and one attack on the inhibitor.", "known_errors": "Such calculations failed our test of whether they predict a measured selectivity. A kinetic rule, which we fixed beforehand, turned their energies into a call of growth on one surface, on the other, or with no selectivity. It was right for 22 of 50 published cases (44%), where always saying “no selectivity” is right for 25. Of the 25 selective cases it got 6 and had 3 backwards, and it called 9 of the other 25 selective. Where all the functionals agreed it was right for 19 of 38. On 24 further cases it got 11, as does that same guess. This tests the slabs, the energies and that rule together, and says nothing of any one energy's accuracy. The simpler comparisons of rates that are given here weren't tested themselves, and neither they nor the methods' agreement should be read as a forecast of whether or where a film grows. Each surface is one small, ideal patch, which is taken to stay as it is. A rate is that of the most reactive site that was found, however scarce, so a face with few such sites can seem as reactive as one with many. Steps, grain boundaries, dirt, later reactions, the precursor's decomposition in the gas and the growth of nuclei are left out, so a ratio of first steps' rates isn't a film's selectivity. This method's transition states missed our check against measurements: r²SCAN+rVV10 put 18 of 19, mostly of small molecules on silicon and metals, lower against the gas than experiments do, and was off by 0.38 eV on average (76% of their mean size, or 3.7 decades in a rate at 250 °C), and rev-vdW-DF2 by 0.30 eV (59%). A second check judged r²SCAN+rVV10's mean errors by pass marks that we fixed beforehand. Its measurements are mostly of small molecules, and its desorptions mostly of weakly bound ones, near 200 K. The 55 free-energy barriers to desorption from metals were 22% off, mostly too high, which passes, but is no better than guessing one value for all (rev-vdW-DF2 was 30% off, mostly too low, and misses). Without Au and Ag r²SCAN+rVV10's error is 32%, which would miss. The 31 on bare oxides and graphite were 18% off, which passes (rev-vdW-DF2 was 29% off, and misses). The 20 prefactors of desorption were 1.5 decades off, mostly too high, which only just passes, but is no better than guessing one value for all. The 16 free-energy barriers to a first reaction on metals were 26% off, mostly too low, which misses (rev-vdW-DF2 was 26% off, mostly too low, and misses). The 14 free-energy barriers to a layer's decomposition on metals were 51% off, mostly too high, which misses, and is no better than guessing one value for all (rev-vdW-DF2 was 50% off, and misses). The worst was four times too high, in a perfect layer that left its fragments no free site, and 3 more layers gave no value. The 10 chances that a precursor reacts at a collision were 4.2 decades off, too high in 8, which misses, and is no better than guessing one value for all (rev-vdW-DF2 was 4.0 decades off, too high in 8, and misses). About half of those references are our estimates from the dose that saturates a face, whereas the calculation is for its best site. The 12 chances that H₂ or CH₄ reacts at a collision with a metal were 1.6 decades off, too high in 12, which passes (rev-vdW-DF2 was 1.0 decades off, too high in 10, and passes). The 43 full layers' densities were 27% off, which misses. On metals the outcome was right for 42 of 43 molecules that react on heating, and 18 of 27 that leave whole, which misses. Another 5 of its slowest cases hadn't ended. No rate was checked for a precursor of Mo, Ru or Hf, on a native oxide, or for any precursor on a layer. The SiOCH slab may not be in its lowest form. ", "definitions": "Energies are electronic ones, in eV, with no zero-point term. A binding energy, a top and a reaction energy count from the surface and the molecule apart, and are negative where they lie lower. A reaction's top is its highest saddle, or what stands in for one, and its products may lie higher still. Its barrier is that top above the whole molecule's bound state, as it's given. No barrier was searched between that state and the gas or a path's start, so the desorption barrier is taken as the binding's size. A reaction's values are those of the site where its path was followed, and its product may lie lower at another. A table of the fastest reaction's rates takes each method's own fastest at each temperature. But on a layer each reaction's way in from the gas was followed too, and gives the top where it's the harder step. A layer's loss counts from the intact layer, with any co-reactant apart. It's that of one of the better-held molecules, so a weaker one may go sooner, and the last ones later. A method that has no value for it is given r²SCAN+rVV10's in the fates. Those and the uptakes are a freshly dosed layer's, before any co-reactant. A star marks what is bound to the surface, and ·H a molecule or ligand that has taken up a hydrogen.", "rates": {"about": "Rates are by transition-state theory, from each named method's energies on r²SCAN+rVV10's structures, with a value for each temperature. The spread is the range of the methods' logarithms. rev-vdW-DF2 and optB88-vdW are close kin, so their agreement shows little. Gases are ideal, with their translation, rigid rotation, symmetry number and spin. Calculated vibrations are r²SCAN+rVV10's harmonic ones, of the whole molecule and of the surface's light atoms that it engages. A small imaginary one counts as real, and any under 50 cm⁻¹ is raised to that. Estimated vibrations come from a rule of ours, which turns a gas's rigid motions into soft vibrations and is fitted to calculated ones, so their prefactors are only typical ones. On 919 calculated states, most of them outside that fit, it misses the free energy's thermal part by 12% on average (about 13-fold in a rate at 280 °C), and by far more with bulky ligands, so it's shifted to match a like calculated state where there is one. For a bulky precursor that is bonded or reacting on an insulator's layer, that shift instead comes from fits of ours to how tightly its structure is held, made on about 4,000 calculated states. With each face left out in turn, they miss those states' thermal part by 5% on average (about threefold in a rate at 250 °C). They're less sure in the most crowded states, and at a top that is no saddle. On a conductor's layer the same fits are used, and are less sure, since they were made on insulators. They're corrected there by half of their mean miss on the clean face, for that precursor or else for others. Every site is taken to cover 0.2 nm², to match the calculated one, to ignore its neighbours and to trap each molecule that strikes it while it's empty. Desorption follows from that by detailed balance. “At once” marks a constant over kT/h, about 10¹³ s⁻¹, where this theory fails and no spread is given. A reaction's rate is how fast an unreacted site is converted for good, if that were its only reaction. A product can fall back until its by-product leaves, or until a further step uses it up, which is assumed to take a second. Only the time that a site spends unreacted is counted, so a rate can exceed that step's. A layer's group that leaves as a molecule counts as lost only once it's in the gas. An H atom that splits off an arriving molecule on a metal is assumed not to return. The rate includes the wait for a molecule, so it can't exceed the collisions, and methods that all reach that limit may still differ on the barrier. Tunnelling, other conformers and a weakly bound molecule's free gliding are left out, so the spread isn't the whole error. These are single steps on an ideal face, and not rates of growth.", "celsius": [150, 250, 350], "pressures_Pa": {"precursor": 10, "inhibitor": 100, "co-reactant": 100}}, "surfaces": {"Cu(111)": {"is": "bare Cu(111)", "work_function_eV": {"r²SCAN+rVV10": 4.93}}, "SiOCH": {"is": "methylated amorphous SiO₂ (a model of SiOCH), with 2.8 Si–CH₃ and 1.4 OH per nm²", "note": "This is one patch of 1.5 nm² of one glass, whose sites differ from each other and from other patches'. It has strained small rings, and hollows about 5 Å deep. Its methyls are all on top, where a real low-k film also has them inside, and often pores.", "slab's_band_edges_from_the_vacuum_eV": {"r²SCAN+rVV10": {"highest_filled": -7.73, "lowest_empty": -1.43}, "HSE06-D3(BJ)": {"highest_filled": -8.57, "lowest_empty": -1.24}}}}, "precursor_on_the_clean_surfaces": {"Cu(111)": {"cell": "0.88 nm², 64 atoms before the gas, 4×4 k-points and 510 eV", "whole_molecule": {"held_by": "no bond or hydrogen bond, going by distances", "shortest_distances_Å": {"its H to the face's Cu": 2.29}, "bader_charge_of_the_bound_molecule_e": -0.06, "binding_energy_eV": {"r²SCAN+rVV10": -1.11, "rev-vdW-DF2": -0.88, "optB88-vdW": -1.16, "spread": "0.28 eV (25%)"}, "vibrations": "calculated", "desorption": {"log10_prefactor_per_second_at_250_C": 16.8, "log10_rate_constant_per_second": {"r²SCAN+rVV10": [4.1, 6.6, 8.2], "rev-vdW-DF2": [6.8, 8.8, 10.0], "optB88-vdW": [3.6, 6.1, 7.8], "spread": [3.2, 2.7, 2.2]}}}, "fastest_reaction_by_r²SCAN+rVV10_at_250_C": {"equation": "Ru(EtCp)₂ → C₁₄H₁₇Ru* + H*, by C–H scission", "doubts": ["Some of these results are doubtful; see the notes after them."], "sort": "scission of one of its C–H bonds", "lengths_at_its_top_Å": {"C–H, parting": 1.61}, "bader_charge_of_the_gas's_atoms_at_its_end_e": -0.65, "reaction_energy_eV": {"r²SCAN+rVV10": -1.02, "rev-vdW-DF2": -0.47, "optB88-vdW": -0.62, "spread": "0.55 eV (54%)"}, "vibrations": "calculated and estimated", "log10_prefactor_per_second_at_250_C": 12.4, "notes_on_the_results": {"doubts": ["By r²SCAN+rVV10 at 250 °C its H could return within a second, so its rate holds only if that H is carried off.", "On its path the molecule comes near its periodic image, so the values include that contact."]}}, "other_reactions": [{"equation": "Ru(EtCp)₂ → Ru(EtCp)* + EtCp*", "doubts": ["Its top is the highest structure on the lowest way through all that DFT's search calculated, and may be no true saddle.", "Some of these results are doubtful; see the notes after them."], "r²SCAN+rVV10": {"reaction_energy_eV": -0.8}, "notes_on_the_results": {"doubts": ["At 250 °C its product mostly falls back.", "On its path the molecule comes near its periodic image, so the values include that contact."]}}]}, "SiOCH": {"cell": "1.45 nm², 109 atoms before the gas, 1×1 k-points and 540 eV", "whole_molecule": {"held_by": "no bond or hydrogen bond, going by distances", "shortest_distances_Å": {"its C to the face's H": 2.1}, "bader_charge_of_the_bound_molecule_e": 0.03, "binding_energy_eV": {"r²SCAN+rVV10": -0.84, "rev-vdW-DF2": -0.77, "optB88-vdW": -1.1, "HSE06-D3(BJ)": -0.97, "ωB97M-V": -0.9, "spread": "0.33 eV (39%)"}, "vibrations": "calculated", "desorption": {"log10_prefactor_per_second_at_250_C": 17.3, "log10_rate_constant_per_second": {"r²SCAN+rVV10": [8.6, 10.3, 11.4], "rev-vdW-DF2": [9.3, 10.9, 11.9], "optB88-vdW": [5.5, 7.8, 9.3], "HSE06-D3(BJ)": [7.0, 9.0, 10.3], "ωB97M-V": [7.8, 9.6, 10.8], "spread": [3.8, 3.1, 2.6]}}}, "fastest_reaction_by_r²SCAN+rVV10_at_250_C": {"equation": "O–H* + Ru(EtCp)₂ → O–Ru(EtCp)* + EtCpH", "doubts": ["Some of these results are doubtful; see the notes after them."], "sort": "exchange of its EtCp with the face's O–H", "lengths_at_its_top_Å": {"O–H, parting": 1.24, "H–C, forming": 1.35, "Ru–O, forming": 2.17}, "reaction_energy_with_the_by_product_in_the_gas_eV": {"r²SCAN+rVV10": 1.98, "rev-vdW-DF2": 1.89, "optB88-vdW": 1.57, "HSE06-D3(BJ)": 1.96, "ωB97M-V": 2.02, "spread": "0.45 eV (23%)"}, "desorption_barrier_of_the_by_product_eV": {"r²SCAN+rVV10": 1.73, "rev-vdW-DF2": 1.62, "optB88-vdW": 1.71, "HSE06-D3(BJ)": 1.57, "ωB97M-V": 1.57, "spread": "0.16 eV (9%)"}, "vibrations": "calculated", "log10_prefactor_per_second_at_250_C": 12.2, "notes_on_the_results": {"doubts": ["A stretch of its way has no located saddle, and a higher one may lie there."]}}}}, "inhibitor_on_the_clean_surfaces": {"Cu(111)": {"cell": "0.88 nm², 64 atoms before the gas, 4×4 k-points and 510 eV", "whole_molecule": {"held_by": "1 bond between its S and the face's Cu", "shortest_distances_Å": {"its S to the face's Cu": 2.39}, "bader_charge_of_the_bound_molecule_e": 0.06, "binding_energy_eV": {"r²SCAN+rVV10": -1.17, "rev-vdW-DF2": -0.87, "optB88-vdW": -0.97, "spread": "0.30 eV (26%)"}, "vibrations": "calculated", "desorption": {"log10_prefactor_per_second_at_250_C": 17.1, "log10_rate_constant_per_second": {"r²SCAN+rVV10": [4.4, 6.8, 8.5], "rev-vdW-DF2": [7.9, 9.7, 10.9], "optB88-vdW": [6.7, 8.7, 10.1], "spread": [3.5, 2.9, 2.4]}}}, "fastest_reaction_by_r²SCAN+rVV10_at_250_C": {"equation": "PhSH → SPh* + H*, by S–H scission", "sort": "scission of its S–H bond", "lengths_at_its_top_Å": {"S–H, parting": 1.7}, "bader_charge_of_the_gas's_atoms_at_its_end_e": -0.71, "reaction_energy_eV": {"r²SCAN+rVV10": -2.11, "rev-vdW-DF2": -1.5, "optB88-vdW": -1.49, "spread": "0.62 eV (29%)"}, "vibrations": "calculated", "log10_prefactor_per_second_at_250_C": 12.9}, "other_reactions": [{"equation": "PhSH → SH* + C₆H₅*", "r²SCAN+rVV10": {"reaction_energy_eV": -1.44}, "notes_on_the_results": {"doubts": ["At 250 °C its product mostly falls back."]}}]}, "SiOCH": {"cell": "1.45 nm², 109 atoms before the gas, 1×1 k-points and 540 eV", "whole_molecule": {"held_by": "1 hydrogen bond between its S and the face's H", "shortest_distances_Å": {"its S to the face's H": 2.5}, "bader_charge_of_the_bound_molecule_e": 0.05, "binding_energy_eV": {"r²SCAN+rVV10": -0.81, "rev-vdW-DF2": -0.78, "optB88-vdW": -1.03, "HSE06-D3(BJ)": -0.98, "ωB97M-V": -0.88, "spread": "0.25 eV (31%)"}, "vibrations": "calculated", "desorption": {"log10_prefactor_per_second_at_250_C": 17.0, "log10_rate_constant_per_second": {"r²SCAN+rVV10": [8.8, 10.4, 11.4], "rev-vdW-DF2": [9.1, 10.6, 11.6], "optB88-vdW": [6.1, 8.2, 9.6], "HSE06-D3(BJ)": [6.7, 8.7, 10.0], "ωB97M-V": [7.8, 9.6, 10.8], "spread": [3.0, 2.4, 2.0]}}}, "fastest_reaction_by_r²SCAN+rVV10_at_250_C": {"equation": "OH* + PhSH → SPh* + H₂O", "sort": "condensation of its S–H with the face's O–H group", "lengths_at_its_top_Å": {"S–H, parting": 1.79, "Si–O, parting": 1.8, "H–O, forming": 1.1, "Si–S, forming": 2.47}, "reaction_energy_with_the_by_product_in_the_gas_eV": {"r²SCAN+rVV10": 0.53, "rev-vdW-DF2": 0.48, "optB88-vdW": 0.4, "HSE06-D3(BJ)": 0.35, "ωB97M-V": 0.46, "spread": "0.18 eV (34%)"}, "the_same_with_the_product_settled_to_a_lower_form_which_the_rates_do_not_use_eV": {"r²SCAN+rVV10": 0.33, "rev-vdW-DF2": 0.27, "optB88-vdW": 0.17, "HSE06-D3(BJ)": 0.1, "ωB97M-V": 0.22, "spread": "0.23 eV (70%)"}, "desorption_barrier_of_the_by_product_eV": {"r²SCAN+rVV10": 0.36, "rev-vdW-DF2": 0.32, "optB88-vdW": 0.39, "HSE06-D3(BJ)": 0.34, "ωB97M-V": 0.34, "spread": "0.07 eV (19%)"}, "vibrations": "calculated", "log10_prefactor_per_second_at_250_C": 11.8}, "other_reactions": [{"equation": "PhSH → SPh* + H*, by S–H scission, opening one of the face's Si–O bonds", "doubts": ["Some of these results are doubtful; see the notes after them."], "r²SCAN+rVV10": {"reaction_energy_eV": -1.23}, "notes_on_the_results": {"doubts": ["Its saddle is very loose, or another motion's."]}}]}}, "inhibitor_layers": {"Cu(111)": {"form": "a layer of C₆H₅S from PhSH, held by S–Cu bonds (PhSH → C₆H₅S* + ½ H₂)", "molecules_in_the_cell": 8, "molecules_per_nm2": 5.4, "height_Å": 6.9, "bonds_to_the_face": {"S–Cu": {"for_each_molecule": 3.0, "mean_Å": 2.31}}, "share_of_the_face_hidden_from_above": 1.0, "widest_opening_from_above_Å": 0.1, "widest_opening_with_one_missing_Å": 1.7, "energy_of_adding_the_first_eV": {"r²SCAN+rVV10": -1.88, "rev-vdW-DF2": -1.42, "optB88-vdW": -1.44, "spread": "0.46 eV (24%)"}, "loss_by_heat": {"equation": "2 C₆H₅S* → (C₆H₅S)₂", "doubts": ["Some of these results are doubtful; see the notes after them."], "reaction_energy_with_the_by_product_in_the_gas_eV": {"r²SCAN+rVV10": 2.64, "rev-vdW-DF2": 1.85, "optB88-vdW": 2.14, "spread": "0.79 eV (30%)"}, "vibrations": "calculated and estimated", "log10_rate_per_molecule_per_second": {"r²SCAN+rVV10": [-10.6, -6.0, -2.8], "rev-vdW-DF2": [-6.1, -2.4, 0.2], "optB88-vdW": [-5.7, -2.0, 0.5], "spread": [4.9, 4.0, 3.3]}, "notes_on_the_results": {"doubts": ["A constrained structure stands in for its transition state, so its rate is rough.", "The layer is crowded, in that its weakest molecule gains 0.5 eV less than a lone one in r²SCAN+rVV10. Any one molecule's loss can relieve that, so a fast loss may only thin the layer."]}}, "loss_by_H₂": {"equation": "C₆H₅S* + H₂ → PhSH + H*", "doubts": ["Some of these results are doubtful; see the notes after them."], "reaction_energy_with_the_by_product_in_the_gas_eV": {"r²SCAN+rVV10": 1.31, "rev-vdW-DF2": 1.07, "optB88-vdW": 1.31, "spread": "0.24 eV (18%)"}, "the_same_with_the_product_settled_to_a_lower_form_which_the_rates_do_not_use_eV": {"r²SCAN+rVV10": 0.89, "rev-vdW-DF2": 0.59, "optB88-vdW": 0.78, "spread": "0.30 eV (34%)"}, "vibrations": "calculated", "log10_rate_per_molecule_per_second": {"r²SCAN+rVV10": [-6.7, -4.6, -3.2], "rev-vdW-DF2": [-7.1, -4.9, -3.5], "optB88-vdW": [-7.8, -5.5, -3.9], "spread": [1.1, 0.9, 0.7]}, "notes_on_the_results": {"doubts": ["This is of H₂'s binding. No bound state of the whole molecule was found.", "The layer is crowded, in that its weakest molecule gains 0.5 eV less than a lone one in r²SCAN+rVV10. Any one molecule's loss can relieve that, so a fast loss may only thin the layer."]}}}, "SiOCH": {"no_layer": "No layer was built, since by r²SCAN+rVV10 the whole molecule leaves within a second even at 100 °C, and no reaction that was found would leave a lasting product within an hour at 1 kPa and up to 400 °C."}}, "precursor_on_a_full_layer": {"Cu(111)": {"cell": "1.48 nm², with 204 atoms in the slab and its layer, 2×2 k-points and a cutoff of 510 eV", "not_searched": ["The products of scission of one of its C–H bonds didn't keep their bonds as DFT relaxed them."], "whole_molecule": {"held_by": "no bond or hydrogen bond, going by distances", "shortest_distances_Å": {"its H to an inhibitor's H": 2.22}, "height_of_its_Ru_above_the_undisturbed_layer's_highest_heavy_atom_Å": 4.2, "bader_charge_of_the_bound_molecule_e": 0.0, "binding_energy_eV": {"r²SCAN+rVV10": -0.61, "rev-vdW-DF2": -0.57, "optB88-vdW": -0.82, "spread": "0.25 eV (41%)"}, "vibrations": "estimated", "desorption": {"log10_rate_constant_per_second": {"r²SCAN+rVV10": [12.3, "at once", "at once"], "rev-vdW-DF2": [12.8, "at once", "at once"], "optB88-vdW": [9.8, 11.4, 12.5], "spread": [3.0, null, null]}}}, "other_reactions": [{"equation": "[C₆H₅S]* + Ru(EtCp)₂ → EtCp* + [C₆H₅S]Ru(EtCp), where the inhibitor's group is in square brackets", "doubts": ["Some of these results are doubtful; see the notes after them."], "r²SCAN+rVV10": {"reaction_energy_with_the_by_product_in_the_gas_eV": 3.81}, "notes_on_the_results": {"doubts": ["Its saddle wasn't followed down to the reactants and the products.", "The surface without what leaves was built afresh from the undisturbed layer, which gave a lower form than the search's own. No path to that form was searched.", "In the learned potential its products didn't keep the equation's bonds while they lay together on the surface, so only their energy apart is given.", "The search drew one of the face's own Cu atoms 7.8 Å up, and the energies include that. No barrier to that was calculated."]}}]}}, "precursor_on_a_layer_with_one_molecule_missing": {"Cu(111)": {"cell": "1.48 nm², with 192 atoms in the slab and its layer, 2×2 k-points and a cutoff of 510 eV", "whole_molecule": {"held_by": "no bond or hydrogen bond, going by distances", "shortest_distances_Å": {"its H to an inhibitor's C": 2.7}, "height_of_its_Ru_above_the_undisturbed_layer's_highest_heavy_atom_Å": 3.6, "bader_charge_of_the_bound_molecule_e": 0.0, "binding_energy_eV": {"r²SCAN+rVV10": -0.61, "rev-vdW-DF2": -0.52, "optB88-vdW": -0.75, "spread": "0.23 eV (38%)"}, "vibrations": "estimated", "desorption": {"log10_rate_constant_per_second": {"r²SCAN+rVV10": [12.3, "at once", "at once"], "rev-vdW-DF2": ["at once", "at once", "at once"], "optB88-vdW": [10.7, 12.1, 13.1]}}}, "fastest_reaction_by_r²SCAN+rVV10_at_250_C": {"equation": "Ru(EtCp)₂ → C₁₄H₁₇Ru* + H*, by C–H scission", "doubts": ["Some of these results are doubtful; see the notes after them."], "sort": "scission of one of its C–H bonds", "lengths_at_its_top_Å": {"C–H, parting": 1.83}, "reaction_energy_eV": {"r²SCAN+rVV10": 1.9, "rev-vdW-DF2": 2.26, "optB88-vdW": 1.98, "spread": "0.36 eV (19%)"}, "vibrations": "estimated", "log10_prefactor_per_second_at_250_C": 11.9, "notes_on_the_results": {"doubts": ["By r²SCAN+rVV10 at 250 °C its H could return within a second, so its rate holds only if that H is carried off.", "Its saddle wasn't followed down to the reactants and the products.", "The search moved inhibitors by up to 2.3 Å across the face, and the energies include that. No barrier to those moves was calculated, so the layer may block more than this shows."]}}}}, "comparison": {"about": "These are calculated steps on ideal slabs, and no forecast of whether or where a film grows, even where the methods agree. A rule that we built on such steps called 22 of 50 published cases of selective deposition rightly (44%), where always saying “no selectivity” gets 25. What follows comes from the same states as the rates above. The precursor's uptake is how often an empty site gains it for at least a second. Where the bound molecule stays that long, every collision is assumed to count, less any that a calculated saddle before that state turns back. Otherwise it's the collisions times the chance of its likeliest reaction that leaves its central atom there. It has a range where a product can fall back or carry that atom off, or where the whole molecule, if it ignored its neighbours, would fill most sites but leaves within a second, as the further step that uses that state up takes a second or no time. Where r²SCAN+rVV10 has a by-product leave within that second, its calculated exit is the further step, and gives no range. By our own criterion the inhibitor stays where a lone molecule takes the layer's form within 100 s at 100 Pa, and then can't return to the gas within a second. A form that loses an H to a metal, or an acidic one to a bare metallic nitride's N or a metal's adsorbed O (whose hop to the metal is assumed), stays instead unless it's over 0.2 eV uphill in free energy, with that H adsorbed or gone as H₂ at 0.1 Pa, and always where we lack the H's energy. The layer is then taken to be complete, unless heat removes one of its molecules, or takes one over the top of a scission on a metal (other than a β hydrogen's), within a second, which may only thin it, and the precursor then has no rate. Nor has it where a form that wouldn't last crosses such a top, or loses one of two fragments other than H, sooner than it returns to the gas. Otherwise, where no form stays the surface is taken to be clean, though a few molecules may still break there, and where only another form does, whose layer wasn't calculated, the precursor has no rate. A layer is full by our own cut-off on what a further molecule gains, and a missing molecule's site is as it was before the inhibitor came. Further bonds, cross-links and reactions of a molecule's leftover ligands are left out, and only a few sorts of loss were searched. A form that has given off a by-product is assumed not to return, though on a hydroxylated oxide it might, by taking a neighbouring OH's proton.", "the_inhibitor's_fate": {"Cu(111)": {"r²SCAN+rVV10": ["stays", "stays", "stays"], "rev-vdW-DF2": ["stays", "stays", "thins or decomposes"], "optB88-vdW": ["stays", "stays", "thins or decomposes"]}, "SiOCH": {"r²SCAN+rVV10": ["reacts too slowly to stay", "reacts too slowly to stay", "reacts too slowly to stay"], "rev-vdW-DF2": ["reacts too slowly to stay", "reacts too slowly to stay", "reacts too slowly to stay"], "optB88-vdW": ["reacts too slowly to stay", "reacts too slowly to stay", "reacts too slowly to stay"], "HSE06-D3(BJ)": ["reacts too slowly to stay", "reacts too slowly to stay", "reacts too slowly to stay"], "ωB97M-V": ["reacts too slowly to stay", "reacts too slowly to stay", "reacts too slowly to stay"]}}, "log10_of_the_precursor's_uptake_on_Cu(111)_over_that_on_SiOCH": {"without the inhibitor": {"r²SCAN+rVV10": ["16.4 to 22.8", 15.8, 12.6], "rev-vdW-DF2": ["12.1 to 15.0", 11.2, 8.9], "optB88-vdW": ["9.4 to 18.1", 9.8, 7.6], "spread": [7.8, 6.0, 5.0]}}, "at_250_C": {"the inhibitor": "By r²SCAN+rVV10, on Cu(111) the inhibitor stays, and on SiOCH it reacts too slowly to stay.", "without the inhibitor": "By r²SCAN+rVV10, on Cu(111) the precursor is taken up by reacting (Ru(EtCp)₂ → C₁₄H₁₇Ru* + H*, by C–H scission), at about 10^1 s⁻¹. On Cu(111) that holds only if the H that it loses doesn't return. On SiOCH the precursor is taken up by reacting (O–H* + Ru(EtCp)₂ → O–Ru(EtCp)* + EtCpH), at under 10^-10 s⁻¹. On SiOCH part of that reaction's way has no calculated top, so the rate may be too high. Its calculated uptake is at least tenfold faster on Cu(111) by all 3 methods."}}, "run_times": {"about": "Measured hours of all the calculations that this pair draws on, most of which other records share. A card is a GPU.", "programs": ["dft", "dft", "PET-MAD-S 1.6.0", "dft-python", "simple-dftd3 1.7"], "r²SCAN+rVV10": {"core_hours": 1818.41, "card_hours": 0.04}, "rev-vdW-DF2": {"core_hours": 208.29}, "optB88-vdW": {"core_hours": 210.07}, "HSE06-D3(BJ)": {"core_hours": 0.23, "card_hours": 0.07}, "ωB97M-V": {"core_hours": 0.57, "card_hours": 0.16}, "searches, and other runs": {"core_hours": 615.92, "card_hours": 0.24}}}